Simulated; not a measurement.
{"formula": "Ti3Zn", "space_group": "Pm-3n", "property": "magnetic ground state among collinear orders", "method": {"name": "r²SCAN", "program": "dft", "known_error": "On metals with no moment on V to Ni or in an f shell in our tests, it told rightly whether a magnet has a net moment or is an antiferromagnet in 4 of 7, gave moments to 7 of 18 that have no magnetic order, and made weak magnets' moments several times too large. Its competing phases and elements may have used any of our builds. Put on one zero, their energies agreed within 0.13 meV per atom in nine of ten, but about one magnetic run in fifty ended in another state."}, "notes": ["The moments are spins alone, and a site's is that within a sphere whose radius is about 0.4 of its atom's shortest bond."], "caution": "Some of these results are doubtful; see the notes after them.", "values": {"magnetic_order": "antiferromagnetic", "kind_of_order_is_decided_in_this_method": false, "net_moment_μB_per_formula_unit": 0.0, "site_moments_μB": {"Ti": [0.37, -0.37, 0.0]}, "list_of_orders": [{"order": "the ground state's order (spins opposed in half of the Ti–Ti pairs at 2.52 Å and all at 3.08 Å)", "energy_meV_per_magnetic_atom": -4.7}, {"order": "parallel spins (0.1 μB on Ti)", "energy_meV_per_magnetic_atom": 0}, {"order": "spins opposed in half of the Ti–Ti pairs at 2.52 Å and none at 3.08 Å (0.2 μB on only 2/3 of the Ti)", "energy_meV_per_magnetic_atom": 1.0}, {"order": "no moments", "energy_meV_per_magnetic_atom": 1.7}]}, "structure": {"cell": {"a": 5.036}, "sites": [["Ti", "6c", 0.25, 0, 0.5], ["Zn", "2a", 0, 0, 0]], "relaxed_in": "r²SCAN", "starting_structure": "a calculated one from the Open Quantum Materials Database"}, "ground_state": {"method": "r²SCAN", "program": "dft", "energy_above_hull_meV_per_atom": 10}, "notes_on_the_results": {"notes": ["By their coarse meshes of k-points, the list's energies can be several meV off.", "The magnetic order is undecided, since the lowest states are too close to rank with confidence. The values are for one of them. Spins are opposed in half of the Ti–Ti pairs at 2.52 Å and in all at 3.08 Å. DFT often gives a metal weak moments that the real one lacks, so this one's may not be real.", "This is the lowest state found from ten collinear starts. The list's distances and energies, per magnetic atom, are from rougher runs with fewer k-points, on the structure relaxed from parallel spins. With the full k-points, and relaxed only where that promised a gain, this state lies 3.9 meV per magnetic atom below parallel spins. Relaxing this order promised next to no gain, so its structure is the one to which the parallel start relaxed. The atoms that count as magnetic here are 2/3 of the Ti."]}}